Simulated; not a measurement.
{"formula": "Rh2AgSn2", "space_group": "P4/mbm", "property": "Mössbauer parameters", "of": {"nucleus": "119Sn"}, "method": {"name": "r²SCAN", "program": "dft", "known_error": "In our tests its isomer shifts missed 27 measured ones by 0.12 mm/s on average, and its splittings were typically a quarter off, and too large for tin(II)."}, "notes": ["The parameters are for atoms at rest. Velocities are for the γ ray of 23.87 keV. The splitting has the sign of eQVzz, for the excited level's tabulated quadrupole moment Q of −132 mb (Stone, IAEA, INDC(NDS)-0833, 2021).", "The isomer shift is against CaSnO₃ or SnO₂, from the density at the nucleus by a straight line that is fitted to the measured shifts of 27 sites. How well it ranks similar crystals hasn't been tested.", "Spin–orbit coupling is left out, which can move the gradients at and beside Sn. In our tests it moved some heavy elements' by next to nothing, and Bi's in Bi₂Se₃ by over half."], "values": {"sites": {"Sn": {"isomer_shift_mm_per_s": 1.48, "quadrupole_splitting_mm_per_s": 1.2, "Vzz_1e21_V_per_m2": -14.2, "asymmetry": 0.34, "Vzz_axis": "at right angles to c"}}}, "structure": {"cell": {"a": 7.568, "c": 3.081}, "sites": [["Rh", "4g", 0.1402, 0.6402, 0], ["Ag", "2a", 0, 0, 0], ["Sn", "4h", 0.3428, 0.8428, 0.5]], "relaxed_in": "r²SCAN", "starting_structure": "a calculated one from the Alexandria database"}, "ground_state": {"method": "r²SCAN", "program": "dft", "energy_above_hull_meV_per_atom": 67, "magnetic_order": "none"}, "notes_on_the_results": {"notes": ["By Löwdin's projections, Sn's valence shell holds 1.31 s and 2.75 p electrons, of which the p orbital along the axis of Vzz holds 0.97 electrons, and the two across it 0.89 each on average. These counts move charge from anions to cations, so they compare only between sites with like neighbours, and to about 0.03 electron. In our tests an imbalance of under 0.2 electron followed the gradient poorly. In a few test crystals an s electron was worth about +3.6 mm/s of shift, and a p electron −0.4."]}, "run_times": {"this_property": ["r²SCAN single point with electric field gradients (10 atoms, 2,176 k-points): 18 s on 16 vCPUs (AMD EPYC).", "r²SCAN single point with electric field gradients (10 atoms, 1,078 k-points): 36 s on 4 vCPUs (AMD EPYC).", "r²SCAN single point (10 atoms, 500 k-points): 34 s on 4 vCPUs (AMD EPYC).", "Together these used 9.5 vCPU-minutes."]}}